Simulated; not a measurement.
{"formula": "Au4Sn2BiSb", "space_group": "I4/mmm", "property": "orbital make-up of the electronic states", "method": {"name": "r²SCAN, with Löwdin's projections of the states", "program": "our DFT code", "known_error": "In our tests on 61 crystals, our DFT code and VASP agreed within 0.05 eV on a centre and 1 point on a share nine times in ten, but another choice of orbitals often changes a share by 10 to 60% of itself, and typically moves a centre by 0.1 eV, or by 0.3 for an early metal's d and 0.7 for a metal's p."}, "notes": ["Our DFT code projects the states on free atoms' orbitals, made orthogonal by Löwdin's method, and our own script averages over energy, so counts and shares are approximate.", "A shell's centre is the mean energy of the middle 80% of its filled states, over all its element's atoms, and its marks are the means around their 10% and 90% points. Its count includes its share of the bonds, so a formally empty shell has one too.", "Energies are from the Fermi level, and states are counted down to −12 eV, or −17 for Sn 5s, Sn 5p, Bi 6s, Bi 6p, Sb 5s and Sb 5p. A shell may have gaps between its marks, so its centre is a mean and needn't be a level. Weight in a distant band can pull a mark far out, and the centre too.", "Densities of states are of both spins, and are converged to about 5%, except beside narrow peaks and in dips. Those at the Fermi level are averaged over about 0.1 eV, so beside a steep edge they take in its tail.", "The rest of the states lies in shells that aren't named, such as most elements' outer s, or in no orbital, as between the atoms. Most metals' empty p shells aren't projected on, so their neighbours' counts and shares take in part of that weight.", "These states are calculated without spin–orbit coupling, which would split Au 5d, Bi 6p, Sb 5p and Sn 5p."], "structure": {"cell": {"a": 5.743, "c": 11.514}, "sites": [["Au", "4c", 0, 0.5, 0], ["Au", "4e", 0, 0, 0.2551], ["Sn", "4d", 0, 0.5, 0.25], ["Bi", "2a", 0, 0, 0], ["Sb", "2b", 0, 0, 0.5]], "relaxed_in": "r²SCAN", "starting_structure": "a calculated one from the Alexandria database"}, "values": {"filled_shells": {"Au 5d": {"electrons_per_atom": 9.6, "centre_eV": -4.79, "lower_mark_eV": -5.8, "upper_mark_eV": -3.6}, "Sn 5s": {"electrons_per_atom": 1.8, "centre_eV": -6.96, "lower_mark_eV": -9.0, "upper_mark_eV": -1.7}, "Sn 5p": {"electrons_per_atom": 2.5, "centre_eV": -3.35, "lower_mark_eV": -6.5, "upper_mark_eV": -0.4}, "Bi 6s": {"electrons_per_atom": 1.9, "centre_eV": -11.06, "lower_mark_eV": -12.1, "upper_mark_eV": -4.0}, "Bi 6p": {"electrons_per_atom": 3.2, "centre_eV": -3.36, "lower_mark_eV": -6.4, "upper_mark_eV": -0.5}, "Sb 5s": {"electrons_per_atom": 1.9, "centre_eV": -9.3, "lower_mark_eV": -10.6, "upper_mark_eV": -2.6}, "Sb 5p": {"electrons_per_atom": 3.4, "centre_eV": -3.43, "lower_mark_eV": -6.3, "upper_mark_eV": -0.5}}, "states_at_the_fermi_level_per_eV_per_atom": 0.46, "mean_states_per_eV_per_atom_in_ranges_from_the_fermi_level": {"−1.5 to 0 eV": 0.44, "−0.3 to 0 eV": 0.47, "0 to 0.3 eV": 0.42, "0 to 1.5 eV": 0.43}, "shares_at_the_fermi_level_percent": {"Sn 5p": 36, "Sb 5p": 18, "Bi 6p": 17, "Au 5d": 11, "Sn 5s": 4, "Sb 5s": 1, "Bi 6s": 1, "the rest": 12}, "states_at_the_fermi_level_per_eV_per_atom_of_its_element": {"Au 5d": 0.11, "Sn 5s": 0.066, "Sn 5p": 0.66, "Bi 6s": 0.032, "Bi 6p": 0.62, "Sb 5s": 0.046, "Sb 5p": 0.65}}, "ground_state": {"method": "r²SCAN", "program": "our DFT code", "energy_above_hull_meV_per_atom": 42, "magnetic_order": "none"}, "notes_on_the_results": {"notes": ["Within 1.5 eV of the Fermi level the density of states, per eV and atom and averaged over about 0.1 eV, is highest (0.48) at −0.30 eV. Within 1.5 eV of the Fermi level it is lowest (0.40) at +0.30 eV.", "The remaining notes are on the crystal's structure and ground state.", "The crystal's relaxation began in space group Fmmm with 8 atoms in the primitive cell, and ended within 0.03 Å of the higher symmetry of space group I4/mmm."]}, "run_times": {"this_property": ["Our DFT code, r²SCAN single point with density of states (8 atoms, 7×7×7 k-mesh, 13×13×13 k-mesh for the density of states): 26 s on 16 vCPUs (AMD EPYC)."]}}